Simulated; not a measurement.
{"formula": "Na2Sn2S3", "space_group": "Cm", "property": "refractive index and optical absorption", "method": {"name": "r²SCAN+rVV10 by independent particles, moved to HSE06's gap, without excitons, local fields, phonons or spin–orbit coupling", "program": "dft", "known_error": "In our tests on 54 crystals with direct gaps over 1.2 eV, it missed the refractive index measured below the gap by 3% on average, while Abbe numbers were about a quarter too high, and absorption near the edge was often only half the measured."}, "notes": ["Local fields would lower the index and the absorption most for light polarised perpendicular to its layers. In our tests on four layered semiconductors, that index less the one within the layers was 0.2 to 0.6 too high, so a large birefringence may be half the real one, and a small one many times too small or of the wrong sign.", "The onsets share the error of HSE06's gap. In our tests on 150 semiconductors to which it gave 1 to 4 eV, HSE06 missed the measured gap by 0.3 eV on average, and was up to about 1 eV too narrow in ionic ones.", "Coordinates of k are in the reciprocal axes of the conventional cell.", "The remaining notes are on the crystal's structure and ground state.", "The gap in r²SCAN+rVV10 is typically 20 to 30% too narrow, by our tests."], "caution": "Some of these results are doubtful; see the notes after them.", "structure": {"cell": {"a": 6.882, "b": 11.765, "c": 8.971, "beta": 102.83}, "sites": [["Na", "2a", 0, 0, 0], ["Na", "2a", 0.2448, 0, 0.6477], ["Na", "4b", 0.0277, 0.3385, 0.0011], ["Sn", "4b", 0.2326, 0.3365, 0.6263], ["Sn", "4b", 0.2948, 0.1605, 0.3462], ["S", "2a", 0.3732, 0, 0.1761], ["S", "2a", 0.642, 0, 0.7958], ["S", "4b", 0.1002, 0.1825, 0.7804], ["S", "4b", 0.4273, 0.3176, 0.2057]], "relaxed_in": "r²SCAN+rVV10", "starting_structure": "a guess, made by putting other elements into another crystal's structure, and relaxing or resizing it with learned potentials"}, "values": {"refractive_index_at_long_wavelengths": 2.59, "electronic_permittivity": 6.68, "refractive_index_at_589_nm": 3.04, "refractive_index_at_589_nm_by_polarisation": {"at 28° from c": 2.9, "along b": 2.94, "at 41° from a": 3.27}, "birefringence_at_long_wavelengths": 0.206, "birefringence_at_589_nm": 0.366, "abbe_number": null, "onset_of_direct_absorption_at_1_per_μm_eV": 2.07, "onset_above_band_gap_eV": 0.15, "onset_of_direct_absorption_at_10_per_μm_eV": 2.67, "direct_absorption_at_589_nm_per_μm": 1.8, "efficiency_of_an_ideal_solar_cell_0.5_μm_thick_by_direct_absorption_percent": 19.1}, "ground_state": {"method": "r²SCAN+rVV10", "program": "dft", "energy_above_hull_meV_per_atom": 10, "magnetic_order": "none"}, "notes_on_the_results": {"notes": ["Every transition is moved up by 0.33 eV, which makes the least direct gap 1.97 eV, as in HSE06. The band gap in HSE06 is 1.92 eV, and without phonons nothing is absorbed between the two.", "The transition across r²SCAN+rVV10's least direct gap, at the zone-boundary point k = (0, 1, 0.5), is forbidden or nearly so: its Kane energy 2|p|²/m is under 0.01 eV. The first transition at that point whose mean Kane energy is 1 eV or more lies 0.82 eV higher.", "Some polarisation reaches 1 per μm at 2.05 eV, and at 2.34 eV all of them do, a spread of 0.29 eV. The first polarisation lies at 35° from c and the last at 10° from a, 77° apart.", "Up to 9 eV, the mean ε₂, smoothed by 0.1 eV, has peaks of 7.5 at 3.0 eV and 8.5 at 4.6 eV.", "Light of 589 nm lies above the direct gap, so the index there is the real part of a complex one, which we haven't tested and which can change fast with the wavelength. The mean index rises by 0.4817 from 656 to 486 nm, for an Abbe number of 4.2, which doesn't count, since the crystal absorbs at or near those wavelengths.", "Sunlight (AM1.5G) offers 16.6 mA/cm² above the band gap of 1.92 eV, of which a film 500 nm thick on a mirror, with no reflection at its front, absorbs 12.9 by direct transitions. With only the radiative loss of a perfect absorber with that gap, a film's efficiency would be 19.1%.", "The remaining notes are on the crystal's structure and ground state.", "The crystal's relaxation began in space group P1 with 14 atoms in the primitive cell, and ended within 0.03 Å of the higher symmetry of space group Cm.", "Learned potentials relaxed some other structures of this formula and put them higher, and DFT didn't calculate them, so one may still be lower."]}, "run_times": {"this_property": ["HSE06 single point with band energies (14 atoms, 48 k-points, bands at 4 k-points): 41 s on 32 vCPUs (Intel Xeon).", "r²SCAN+rVV10 single point with independent-particle optics (14 atoms, 48 k-points, 129 bands, k·p interpolation between the k-points): 65 s on 16 vCPUs (Intel Xeon).", "r²SCAN+rVV10 single point with independent-particle optics (14 atoms, 48 k-points, 1 k-point for the optics, 25 empty bands): 16 s on 16 vCPUs (AMD EPYC).", "Together these used 43 vCPU-minutes."]}}